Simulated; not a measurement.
{"formula": "CaYPt10", "space_group": "Pmmm", "property": "plasma frequency and Fermi velocity", "method": {"name": "r²SCAN", "program": "The DFT code and BoltzTraP2 26.3.1", "known_error": "In our tests on 28 metals, its plasma frequencies missed the measured ones by 13% in the median and were mostly too high, most of all in the magnets Fe and FeSn, at 1.7 and 2.6 times the measured."}, "notes": ["BoltzTraP2 interpolated the bands from 1089 irreducible k-points. The sums over the Fermi surface are at 300 K, without spin–orbit coupling. The plasma frequency is Drude's, unscreened. All electrons are taken to have one mean free path λ, which isn't calculated. Correlations that make electrons heavier are left out."], "values": {"plasma_frequency_eV": 5.1, "rms_fermi_velocity_1e5_m_per_s": 5.17, "resistivity_times_mean_free_path_1e-16_ohm_m2": 10.5, "lowest_plasma_frequency_eV": 4.5, "highest_plasma_frequency_eV": 6.09, "resistivity_times_mean_free_path_along_best_axis_1e-16_ohm_m2": 7.26, "resistivity_times_mean_free_path_along_worst_axis_1e-16_ohm_m2": 13.5}, "structure": {"cell": {"a": 4.415, "b": 5.328, "c": 9.227}, "sites": [["Ca", "1a", 0, 0, 0], ["Y", "1g", 0, 0.5, 0.5], ["Pt", "1d", 0.5, 0, 0.5], ["Pt", "1f", 0.5, 0.5, 0], ["Pt", "2q", 0, 0, 0.3349], ["Pt", "2r", 0, 0.5, 0.1688], ["Pt", "4v", 0.5, 0.2515, 0.2522]], "relaxed_in": "r²SCAN", "starting_structure": "a calculated one from the Alexandria database"}, "ground_state": {"method": "r²SCAN", "program": "dft", "energy_above_hull_meV_per_atom": 0, "magnetic_order": "none"}, "notes_on_the_results": {"notes": ["The plasma frequency is 6.09 eV along a, 4.53 along b and 4.50 along c, with a root mean square of 5.10. On their own k-mesh, these sums have 0.67 states per eV and atom at the Fermi level.", "The resistivity times λ is 7.26 × 10⁻¹⁶ Ω m² along a, 13.5 along c and 13.5 along b, with a harmonic mean of 10.5."]}, "run_times": {"this_property": ["r²SCAN single point with band energies, 8 runs (12 atoms, 210 k-points): from 10 s (bands at 72 k-points) to 31 s (bands at 320 k-points) on 16 vCPUs (AMD EPYC), summing to 2.7 min.", "BoltzTraP2, band interpolation and Boltzmann transport, 4 runs (12 atoms, 7 bands): from 5 s (72 irreducible k-points) to 11 s (1,089 irreducible k-points) on 4 vCPUs (AMD EPYC), summing to 29 s.", "Together these used 46 vCPU-minutes."]}}